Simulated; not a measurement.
{"formula": "RhAsTe", "space_group": "Pca2_1", "property": "band gap", "method": {"name": "HSE06, without phonons or spin–orbit coupling, but for the values that name the coupling", "program": "dft", "known_error": "In our tests on 13 compounds of Ru, Rh or Os without moments, to which it gave under 2.3 eV, HSE06's gap was always wider than the measured one, by 0.35 eV on average."}, "notes": ["HSE06's band edges were sought on its k-mesh, at points where the ground state's bands lie at or near their edges, and where its own levels pointed to a narrower gap. So a place that symmetry doesn't fix is usually taken from those bands, and is only rough.", "The change that spin–orbit coupling makes to the gap is from HSE06 made self-consistent with it.", "Coordinates of k are in the reciprocal axes of the conventional cell."], "caution": "The crystal's structure or ground state is in some doubt; see the notes after the results.", "structure": {"cell": {"a": 6.204, "b": 6.217, "c": 6.206}, "sites": [["Rh", "4a", 0.0109, 0.2345, 0], ["As", "4a", 0.1251, 0.1197, 0.3709], ["Te", "4a", 0.1185, 0.6365, 0.1152]], "relaxed_in": "r²SCAN", "starting_structure": "a calculated one from the Alexandria database"}, "values": {"band_gap_eV": 0.92, "gap_type": "indirect", "valence_top_at": "near k = (0.38, 0.36, 0)", "conduction_bottom_at": "near k = (0, 0.11, 0)", "least_direct_gap_eV": 1.37, "least_direct_gap_at": "near k = (0, 0.24, 0)", "band_gap_with_spin_orbit_eV": 0.87, "least_direct_gap_with_spin_orbit_eV": 1.27}, "ground_state": {"method": "r²SCAN", "program": "dft", "energy_above_hull_meV_per_atom": 8, "band_gap_eV": 0.61, "band_gap_with_spin_orbit_eV": 0.57, "magnetic_order": "none"}, "notes_on_the_results": {"notes": ["The remaining notes are on the crystal's structure and ground state.", "The crystal lies 8 meV per atom above another structure of this formula, one built by analogy in space group Pbca."]}, "run_times": {"this_property": ["HSE06 single point with band energies, 2 runs (12 atoms): 21 s (3×3×3 k-mesh, bands at 3 k-points) and 46 s (54 k-points, bands at 11 k-points) on 16 vCPUs (AMD EPYC).", "HSE06 single point (12 atoms, 54 k-points): 28 s on 16 vCPUs (AMD EPYC).", "HSE06+SOC single point with band energies (12 atoms, 3×3×3 k-mesh, bands at 3 k-points): 1.8 min on 32 vCPUs (AMD EPYC).", "Together these used 83 vCPU-minutes."]}}